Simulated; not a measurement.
{"formula": "Tl3BSe3", "space_group": "P2_1/m", "property": "point defect", "of": {"defect": "Tl on Se's site", "site": ["Se", "2e", 0.3106, 0.25, 0.5519]}, "method": {"name": "r²SCAN+rVV10 supercell at one k-point, searched from several starting structures in PBEsol, corrected for its size, and set against HSE06's band edges", "program": "VASP 6.6.1, with our DFT code for the band edges and the permittivity, and pydefect 0.10.1 for the correction"}, "notes": ["Charges from +3 to −3 were calculated, in a supercell of 56 atoms whose images lie 12.2 Å apart. There, at one mean-value k-point, away from Γ, VASP relaxed 21 defect structures with PBEsol, and then, with r²SCAN+rVV10, the best at each charge that the defect held. A relaxation stops, often at its first step in the second functional, once it is predicted to gain under 4 meV more in the first or 8 meV in the second, and that gain is counted. One that runs out of steps may have up to 50 meV left. The size correction (after Kumagai and Oba) uses a static permittivity of 22 to 32 by axis. Of two sites it is on the one that is lowest at a charge of −3, by 0.26 eV in PBEsol. Its other charges were started only there, and on another site its levels may differ.", "The remaining notes are on the crystal's structure and ground state.", "Without spin–orbit coupling, a narrow gap in r²SCAN+rVV10 of a compound of Sb, Te, Hg or Tl can be too wide as well as too narrow.", "With spin–orbit coupling a gap in r²SCAN+rVV10 is usually too narrow, so it needn't be nearer the real one than the gap without."], "caution": "Some of these results are doubtful; see the notes after them.", "structure": {"cell": {"a": 5.546, "b": 10.098, "c": 6.832, "beta": 97.01}, "sites": [["Tl", "2e", 0.1921, 0.25, 0.0201], ["Tl", "4f", 0.2679, 0.5571, 0.6672], ["B", "2e", 0.6071, 0.25, 0.7389], ["Se", "2e", 0.3106, 0.25, 0.5519], ["Se", "4f", 0.2456, 0.5822, 0.1669]], "relaxed_in": "r²SCAN+rVV10", "starting_structure": "a measured one from the Crystallography Open Database"}, "values": {"host_band_gap_eV": 1.23, "stable_charges": [3, 1, 0], "further_charges_may_be_stable": true, "transition_levels": [{"charges": "+3/+1", "above_valence_band_eV": 0.46, "below_conduction_band_eV": 0.77}, {"charges": "+1/0", "above_valence_band_eV": 1.14, "below_conduction_band_eV": 0.1, "kind": "probably a shallow donor"}], "formation_energy_with_fermi_level_at_valence_band_top_eV": {"+3": 0.95, "+2": 1.48, "+1": 1.87, "0": 3.01}, "formation_energy_with_fermi_level_in_mid_gap_eV": 2.49, "growth_for_these_energies": {"favours_the_defect": "most", "chemical_potentials_from_elements_at_0_K_eV": {"Tl": -0.48, "Se": -0.31}, "in_equilibrium_with": ["solid Tl₄B₉Se₉ (structure by analogy)", "solid Tl₂Se (structure by analogy)"]}, "opposite_growth": {"chemical_potentials_from_elements_at_0_K_eV": {"Tl": -0.59, "Se": -0.15}, "in_equilibrium_with": ["solid TlBSe₂ (structure by analogy)", "solid TlSe from the Materials Project"], "adds_to_formation_energy_eV": 0.27}, "unpaired_electrons": {"+3": 0, "+1": 0, "0": 1}, "capture_of_a_carrier": {"charge_before": 3, "captures": "electron", "zero_phonon_line_eV": 0.7, "relaxation_energy_eV": 0.41, "mean_phonon_energy_meV": 9, "huang_rhys_factor": 46.2, "classical_barrier_to_nonradiative_capture_eV": 0.05, "emission_peak_if_radiative_eV": null, "emission_width_at_300_K_eV": null}}, "ground_state": {"method": "r²SCAN+rVV10", "program": "our DFT code", "energy_above_hull_meV_per_atom": 0, "magnetic_order": "none"}, "notes_on_the_results": {"notes": ["Aligned by the mean electrostatic potential, HSE06's valence-band top lies 0.10 eV below r²SCAN+rVV10's, and its conduction-band bottom 0.09 eV above r²SCAN+rVV10's, whose gap is 1.05 eV with the supercell's settings. These values leave out spin–orbit coupling, which narrows the ground state's gap by 0.14 eV. Unless it is said below, a deep level stays put while those edges move, so its depth changes by that edge's shift.", "The level (+3/+1) takes more than one electron at once, but there the charge +2 lies 0.07 eV higher, so near that a negative U isn't shown. At a charge of 0 the electron has a wide orbital made of the band's own states, so that electron's energy is counted from the conduction-band bottom, and moves with it from r²SCAN to HSE06.", "At a charge of 0, with one unpaired electron, it has 1 B at 2.45 Å and 3 Tl at 3.39 to 3.45 Å, where Se had 1 B at 1.96 Å, and lies 0.7 Å off the site. At a charge of +1, it has 2 B at 2.50 to 3.35 Å and 3 Tl at 3.48 Å, where Se had 1 B at 1.96 Å and 1 Tl at 3.34 Å, and lies 0.8 Å off the site. At a charge of +3, it has 2 B at 3.22 to 3.29 Å, 4 Se at 3.31 to 3.75 Å and 8 Tl at 3.45 to 4.25 Å, where Se had 1 B at 1.96 Å, 6 Tl at 3.22 to 3.61 Å and 2 Se at 3.39 Å, and lies 0.8 Å off the site.", "At a charge of +3 the defect can capture an electron from the conduction-band bottom, which frees 0.70 eV. The atoms then move, by 9.6 amu^½ Å in mass-weighted distance, and give 0.41 eV to phonons, so the emission peaks at 0.29 eV. Of that relaxation, 0.14 eV is the correction for the cell's size, mostly for the ions' polarisation beyond it. The motion and its forces are only those within the cell. By the forces that set off that motion, the phonons' mean energy is 9 meV, and so the Huang–Rhys factor is 46. That makes the band 0.14 eV wide at half its height in the cold, and 0.35 eV at 300 K. The two states' parabolas cross 0.05 eV up, which is the classical barrier to capture without light. Any error in HSE06's gap passes into these energies. This capture is at the level (+3/+2), 0.53 eV above the valence-band top and 0.70 eV below the conduction-band bottom. That isn't among the levels above, since the state at a charge of +2 misses being stable by 0.07 eV where it comes nearest. In that state, with one unpaired electron and 63% of the atoms' spin on one B, one Tl and two Se, it has 2 B at 2.65 to 3.33 Å and 6 Tl at 3.47 to 3.73 Å, where Se had 1 B at 1.96 Å and 4 Tl at 3.22 to 3.61 Å, and lies 0.8 Å off the site. Stiff modes rule the phonons' mean energy, so the Huang–Rhys factor is a lower bound. By these energies so much of what the capture frees goes to phonons that it would hardly give light, so its peak and width are only for information. In our tests in GaN, this method's emission peaks were 0.15 to 0.9 eV too low.", "These further numbers aren't settled. A state at a charge of −1 isn't counted, since a carrier is too loosely held for this method to be trusted on its energy. If it is counted, then by r²SCAN+rVV10's own states, at +3, +2, +1, 0 and −1, (0/−1) lies 0.08 eV below the conduction-band bottom. A carrier in a wide orbital is counted from its band edge there, and moves with it from r²SCAN to HSE06. The energy of so spread an electron depends on the cell. At its one k-point, the perfect crystal's lowest empty level lies 0.16 eV above the conduction-band bottom.", "The supercell's shape and volume were held, and the strain around this Tl reaches its images, so the formation energies may be too high or too low.", "The level (+1/0) is probably shallow, since nearly all of its depth is the correction for the cell's size. No charge more positive than +3 was calculated, though it may reach one, so a level may be missing, and the formation energy too high. Only the nearest neighbours are listed, so longer bonds may be left out."], "on_the_method": {"known_error": "This sort of defect wasn't checked systematically, but donors' levels deeper than 0.1 eV were 0.4 eV from measured ones on average, and anion vacancies' 0.6 eV; formation energies were 0.5 eV off for Schottky and Frenkel pairs, nearly all in halides, and a like calculation of neutral oxygen vacancies was 0.8 eV off."}}, "run_times": {"this_property": ["Our DFT code, r²SCAN single point (14 atoms, 24 k-points): 13 s on 4 vCPUs (AMD EPYC).", "Our DFT code, r²SCAN single point (14 atoms, 108 k-points): 11 s on 16 vCPUs (AMD EPYC).", "Our DFT code, r²SCAN single point with band energies, 3 runs (14 atoms, 24 k-points): from 10 s (bands at 57 k-points) to 13 s (bands at 78 k-points) on 16 vCPUs (AMD EPYC), summing to 33 s.", "Our DFT code, HSE06 single point with band energies (14 atoms, 40 k-points, bands at 5 k-points): 4.2 min on 16 vCPUs (AMD EPYC).", "Our DFT code, r²SCAN single point with band energies (14 atoms, 72 k-points, bands at 4 k-points): 17 s on 4 vCPUs (AMD EPYC).", "Our DFT code, r²SCAN DFPT Γ-point phonons, permittivity and Born charges with their ground state (14 atoms, 60 k-points, further k-points of its own for the field's response): 2.7 min on 16 vCPUs (AMD EPYC).", "pydefect, finite-size charge corrections, 24 runs: 2 to 3 s each on 4 vCPUs, summing to 52 s.", "Its runs, timed or not, include those on the perfect crystal, and any on an element, but not those behind its hull of competing phases."]}}